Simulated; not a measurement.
{"formula": "Ba2InOsO6", "space_group": "Fm-3m", "property": "refractive index and optical absorption", "method": {"name": "r²SCAN by independent particles, moved to HSE06's gap, without excitons, local fields, phonons or spin–orbit coupling", "program": "dft", "known_error": "We have no test on magnets, and in our tests on 54 other crystals with direct gaps over 1.2 eV, it missed the refractive index measured below the gap by 3% on average."}, "notes": ["In a magnet one shift for all transitions is crude, and those within an ion's own shell, which colour many such crystals, are missing. Its magnetic order, with its orbitals, has less symmetry than the given structure, and so adds to any difference between polarisations. Domains, or warmth, would average that part out. If p, d or f levels of Os form a band edge, spin–orbit coupling mixes them, which can brighten a weak or forbidden transition, though not one that parity forbids.", "Spin–orbit coupling, which is left out, may change the gap and this spectrum.", "The onsets share the error of HSE06's gap. In our one test on a magnet of a 4d or 5d metal HSE06's gap was about 2 eV wider than the measured one, and in 44 magnetic insulators of 3d metals it missed by 0.7 eV on average.", "The remaining notes are on the crystal's structure and ground state.", "The magnetic orders were compared without spin–orbit coupling, which is strong on Os, and can change which is lowest.", "r²SCAN can choose the wrong magnetic order, or give one to a crystal that really has none."], "caution": "Some of these results are doubtful; see the notes after them.", "structure": {"cell": {"a": 8.237}, "sites": [["Ba", "8c", 0.25, 0.25, 0.25], ["In", "4a", 0, 0, 0], ["Os", "4b", 0.5, 0.5, 0.5], ["O", "24e", 0.2608, 0, 0]], "relaxed_in": "r²SCAN", "starting_structure": "a calculated one from the Materials Cloud three-dimensional crystals database, as copied in the data set Massive Atomic Diversity"}, "values": {"refractive_index_at_long_wavelengths": 2.19, "electronic_permittivity": 4.82, "refractive_index_at_589_nm": 2.3, "abbe_number": null, "onset_of_direct_absorption_at_1_per_μm_eV": 2.89, "onset_above_band_gap_eV": 0.48, "onset_of_direct_absorption_at_10_per_μm_eV": 3.0, "direct_absorption_at_589_nm_per_μm": 0, "efficiency_of_an_ideal_solar_cell_0.5_μm_thick_by_direct_absorption_percent": 5.2}, "ground_state": {"method": "r²SCAN", "program": "dft", "energy_above_hull_meV_per_atom": 0, "magnetic_order": "antiferromagnetic"}, "notes_on_the_results": {"notes": ["Every transition is moved up by 1.24 eV, which makes the least direct gap 2.63 eV, as in HSE06. The band gap in HSE06 is 2.41 eV, and without phonons nothing is absorbed between the two.", "The transition across r²SCAN's least direct gap is weak: its Kane energy 2|p|²/m is 0.02 eV, as a mean over polarisations. That is summed over the 2 transitions within about 0.03 eV of the lowest. The first transition at that point whose mean Kane energy is 1 eV or more lies 1.98 eV higher.", "The polarisations' onsets lie close together: their spread, from where one reaches 1 per μm to where all do, is 0.02 eV.", "Up to 10 eV, the mean ε₂, smoothed, has peaks of 3.5 at 3.1 eV, 5.2 at 5.3 eV, 4.9 at 8.1 eV and 5.4 at 9.6 eV.", "The mean index rises by 0.1296 from 656 to 486 nm, for an Abbe number of 10.0, which doesn't count, since the crystal absorbs at or near those wavelengths.", "Sunlight (AM1.5G) offers 7.4 mA/cm² above the band gap of 2.41 eV, of which a film 500 nm thick on a mirror, with no reflection at its front, absorbs 2.7 by direct transitions. With only the radiative loss of a perfect absorber with that gap, a film's efficiency would be 5.2%.", "The order of its spins splits polarisations that the given structure makes alike, so the spread of the onsets is unsure, and the birefringence may owe something to that order.", "The remaining notes are on the crystal's structure and ground state.", "Without a U, the gap in r²SCAN of a compound with moments on an open d shell can be several times too narrow."]}, "run_times": {"this_property": ["HSE06 single point with band energies (20 atoms, 32 k-points, bands at 1 k-point, spin-polarised): 41 s on 16 vCPUs (AMD EPYC).", "r²SCAN single point with independent-particle optics, 2 runs (20 atoms, 150 k-points, spin-polarised): 26 s (1 k-point for the optics, 56 empty bands) and 5.0 min (91 empty bands) on 16 vCPUs (AMD EPYC).", "Together these used 98 vCPU-minutes."]}}